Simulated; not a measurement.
{"formula": "Ti3O3N2", "space_group": "Cmcm", "property": "point defect", "of": {"defect": "Ti vacancy", "site": ["Ti", "4c", 0, 0.1992, 0.25]}, "method": {"name": "r²SCAN supercell at one k-point, searched from several starting structures in PBEsol, corrected for its size, and set against HSE06's band edges", "program": "VASP 6.6.1, with our DFT code for the band edges and the permittivity, and pydefect 0.10.1 for the correction", "known_error": "This sort of defect wasn't checked systematically, but donors' levels deeper than 0.1 eV were 0.4 eV from measured ones on average, and anion vacancies' 0.6 eV; formation energies were 0.5 eV off for Schottky and Frenkel pairs, nearly all in halides, and a like calculation of neutral oxygen vacancies was 0.8 eV off."}, "notes": ["At a charge of −2 or above, the vacancy's holes can bond the anions around it in many ways. So further starting structures brought those anions together, or moved one towards the empty site. The most promising new structures, if any, were also relaxed in r²SCAN, and count where it finds them clearly lower. A still lower one isn't ruled out.", "Only the nearest neighbours are listed, so longer bonds may be left out. In such a compound of Ti, HSE06's gap may be too wide as well as too narrow, and the levels' depths err with it. The edges' error also passes into the formation energies of charged states, and of those with a shallow or localised carrier.", "The remaining notes are on the crystal's structure and ground state.", "The gap in r²SCAN is typically 20 to 30% too narrow, by our tests."], "caution": "Some of these results are doubtful; see the notes after them.", "values": {"host_band_gap_eV": 2.73, "stable_charges": [2, 0, -4], "further_charges_may_be_stable": true, "transition_levels": [{"charges": "+2/0", "above_valence_band_eV": 1.7, "below_conduction_band_eV": 1.04}, {"charges": "0/-4", "above_valence_band_eV": 1.71, "below_conduction_band_eV": 1.03}], "formation_energy_with_fermi_level_at_valence_band_top_eV": {"+2": 0.89, "+1": 2.69, "0": 4.28, "-1": 6.4, "-4": 11.12}, "formation_energy_with_fermi_level_in_mid_gap_eV": 3.62, "growth_for_these_energies": {"chemical_potentials_from_elements_at_0_K_eV": {"Ti": -3.98}, "in_equilibrium_with": ["the phases into which the crystal would decompose, in its place", "solid Ti₈N₉ from our own calculations"]}, "capture_of_a_carrier": {"charge_before": 0, "captures": "hole", "zero_phonon_line_eV": 1.6, "relaxation_energy_eV": 0.93, "mean_phonon_energy_meV": 69, "huang_rhys_factor": 13.5, "classical_barrier_to_nonradiative_capture_eV": 0.12, "emission_peak_if_radiative_eV": 0.67, "emission_width_at_300_K_eV": 0.64}}, "structure": {"cell": {"a": 3.814, "b": 9.749, "c": 9.833}, "sites": [["Ti", "4c", 0, 0.1992, 0.25], ["Ti", "8f", 0, 0.1433, 0.5528], ["O", "4c", 0, 0.7511, 0.25], ["O", "8f", 0, 0.0449, 0.118], ["N", "8f", 0, 0.3071, 0.0772]], "relaxed_in": "r²SCAN", "starting_structure": "a calculated one from the Materials Project"}, "ground_state": {"method": "r²SCAN", "program": "our DFT code", "energy_above_hull_meV_per_atom": 14, "magnetic_order": "none"}, "notes_on_the_results": {"notes": ["Charges from +2 to −4 were calculated, in a supercell of 80 atoms whose images lie 9.7 Å apart. There, at one mean-value k-point, away from Γ, VASP relaxed 56 defect structures with PBEsol, and then, with r²SCAN, the best at each charge that the defect held. A relaxation stops, often at its first step in the second functional, once it is predicted to gain under 4 meV more in the first or 8 meV in the second, and that gain is counted. One that runs out of steps may have up to 50 meV left. The size correction (after Kumagai and Oba) uses a static permittivity of 22 to 58 by axis. Of two sites it is on the one that is lowest at a charge of −4, by 0.28 eV in PBEsol. Its other charges were started only there, and on another site its levels may differ.", "Aligned by the mean electrostatic potential, HSE06's valence-band top lies 0.39 eV below r²SCAN's, and its conduction-band bottom 0.50 eV above r²SCAN's, whose gap is 1.85 eV with the supercell's settings. Unless it is said below, a deep level stays put while those edges move, so its depth changes by that edge's shift.", "The level (+2/0) takes more than one electron at once (negative U), and there the charge +1 lies 0.10 eV higher. The level (0/−4) is where those two charges cross, but the charge −3 may be stable between them, since its hole might trap itself in so polar a crystal, and no distortion that would trap it was calculated. Whatever that state's energy, the charges −2 and −4 cross 1.10 eV above the valence-band top and 1.63 eV below the conduction-band bottom. The charge of 0 may not be stable at all, since the state at a charge of −3 may lie lower.", "At a charge of −4, its 4 nearest O (at first 1.98 Å away) move about 0.15 Å outwards, and its 2 nearest N (at first 2.00 Å away) move about 0.2 Å outwards. At a charge of 0, one N atom nearby moves 2.9 Å, into the empty site, and then has 1 N at 1.20 Å. At a charge of +2, one N atom nearby moves 2.6 Å, and then has 1 N at 1.12 Å.", "By these energies the crystal can't form from N₂ and O₂ at 1000 K and 1 bar (−1.03 eV for N and −1.10 eV for O), so, of the growths that its competing phases allow, the one that needs the least of those gases is taken, whether or not it is the best. These energies put the crystal 13 meV per atom above its competing phases of other formulas, which is within the functional's error, so it is taken as level with them, which narrows the chemical potentials' range or fixes them.", "At a charge of 0 the defect can capture a hole from the valence-band top, which frees 1.60 eV. The atoms then move, by 2.7 amu^½ Å in mass-weighted distance, and give 0.93 eV to phonons, so the emission peaks at 0.67 eV. Of that relaxation, 0.18 eV is the correction for the cell's size, mostly for the ions' polarisation beyond it. The motion and its forces are only those within the cell. By the forces that set off that motion, the phonons' mean energy is 69 meV, and so the Huang–Rhys factor is 13. That makes the band 0.60 eV wide at half its height in the cold, and 0.64 eV at 300 K. The two states' parabolas cross 0.12 eV up, which is the classical barrier to capture without light. Any error in HSE06's gap passes into these energies. This capture is at the level (+1/0), 1.60 eV above the valence-band top and 1.14 eV below the conduction-band bottom. That isn't among the levels above, since the state at a charge of +1 misses being stable by 0.10 eV where it comes nearest. In that state, with one unpaired electron and 54% of the atoms' spin on one N and one Ti, one N atom nearby moves 2.7 Å, into the empty site, and then has 1 N at 1.17 Å. Stiff modes rule the phonons' mean energy, so the Huang–Rhys factor is a lower bound. In our tests in GaN, this method's emission peaks were 0.15 to 0.9 eV too low.", "These further numbers aren't settled. By r²SCAN's own states, at +2, +1, 0, −1, −2 and −4, (0/−4) lies 1.03 eV below the conduction-band bottom. With a calculated band mass of 0.84 free-electron masses, a hydrogen-like model would bind the hole at a charge of −3 by roughly 0.14 eV.", "With the Fermi level at the valence-band top, the formation energy is 8.91 eV at a charge of −2. By these runs that charge is never stable.", "Another form of this crystal is 4 meV per atom lower, so this one may be unstable to a distortion that this supercell can't hold."]}, "run_times": {"this_property": ["Our DFT code, r²SCAN single point (16 atoms, 48 k-points): 15 s on 4 vCPUs (Intel Xeon).", "Our DFT code, HSE06 single point with band energies (16 atoms, 81 k-points, bands at 3 k-points): 98 s on 16 vCPUs (AMD EPYC).", "Our DFT code, r²SCAN single point with band energies (16 atoms, 108 k-points, bands at 4 k-points): 11 s on 4 vCPUs (AMD EPYC).", "Our DFT code, r²SCAN DFPT Γ-point phonons, permittivity and Born charges with their ground state (16 atoms, 80 k-points, further k-points of its own for the field's response): 36 s on 16 vCPUs (AMD EPYC).", "pydefect, finite-size charge corrections, 47 runs: 2 to 4 s each on 4 vCPUs, summing to 2.1 min.", "Its runs, timed or not, include those on the perfect crystal, and any on an element, but not those behind its hull of competing phases."]}}